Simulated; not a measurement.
{"material": "amorphous SiO₂/largely crystalline HfO₂ with an oxide layer of 75% Al and 25% Ba", "family": "dipole layers between amorphous silica and largely crystalline hafnia", "design": {"dopant": "Ba", "codopant": "Al", "share": 75}, "added_cations_1e14_per_cm2": {"Al": 5.44, "Ba": 1.81}, "method": "Learned potentials made this structure. NEP89 quenched the two films, and PET-MAD relaxed them, and then, with every mass set to 25 u, melted the middle of the stack at 5000 K, held it at 3200 K for 4.5 ps, cooled it to 1400 K in 9 ps and then to 100 K, and relaxed it. r²SCAN at 500 eV (PAW, Γ point, dipole correction) then relaxed it for up to 12 steps, towards 0.12 eV/Å. Atoms tagged 0 stayed where the potentials put them, and those tagged 2 moved as one body. The undoped stacks' and crystalline oxides' values were calculated beforehand in the DFT code, with the same PAW files. A threshold shift is the vacuum step of a blank, which is the same stack with a layer of HfO₂, less this stack's.", "check_against_measurements": "This method missed its check: for six elements, differences between mean shifts were 0.32 V off, where 0.25 was allowed and predicting no change gives 0.44. That supports a large change's direction, and not its size. The other quantities are unchecked. Measured with Al alone, in other stacks: +40 mV for each 10¹⁴/cm² (Suarez-Segovia et al., IEEE Electron Device Letters), and +0.12 V for 0.56 nm of its oxide (Zheng et al., IEEE Transactions on Electron Devices, 2022). No measured shift was compared for Ba.", "limits": "There is no silicon channel, gate metal or fixed charge, and the layer was put at the interface by hand. The potentials have no explicit long-range electrostatics. PET-MAD's energies favour large dipoles more than r²SCAN's do, so it probably exaggerates differences between layers. The slab's free faces can set its gap. The melt's height is fixed by an assumed volume for each oxide, which the added thickness mostly repeats.", "note": "This is one small glass. Its step scatters from glass to glass by 0.6 to 1.2 V, depending on the layer, so only the mean of many is a prediction. A state's shares are as the DFT code divides it among the atoms, and another division would give other shares.", "zero_of_the_shifts": "The blank only adds HfO₂ to HfO₂, which should shift nothing, yet its vacuum step lies 0.26 ± 0.05 V from that of the stack with no layer, for an unknown cause. So the zero of these shifts is unsure by about that much, and those from the blank were mostly more negative than the measured ones.", "threshold_shift_of_all_cells_V": {"mean": -0.43, "standard_error": 0.08, "cells": 127, "mean_from_the_stack_with_no_layer": -0.165}, "r2SCAN": {"vacuum_step_hafnia_less_silica_eV": -1.741, "slab_gap_eV": 3.663, "highest_filled_state_shares": {"Si": 0.0, "O": 0.95, "Hf": 0.04, "Al": 0.01, "Ba": 0.0}, "lowest_empty_state_shares": {"Si": 0.0, "O": 0.4, "Hf": 0.6, "Al": 0.0, "Ba": 0.0}, "threshold_shift_V": -0.351, "largest_force_left_eV_per_angstrom": 0.093, "dopants": {"Al": {"effective_coordination_number": 3.69, "oxygen_bond_angstrom": 1.75, "share_of_its_oxygens_on_Si": 0.52, "share_of_its_oxygens_on_Hf": 0.48}, "Ba": {"effective_coordination_number": 5.92, "oxygen_bond_angstrom": 2.737, "share_of_its_oxygens_on_Si": 0.5, "share_of_its_oxygens_on_Hf": 0.71}}, "Si_O_Si_bridges": 41, "oxygens_on_one_Si": 14, "O_O_bonds": 0}, "structure_from_the_learned_potentials": {"cell_angstrom": [10.5, 10.5, 29.0], "elements": "Si O Si Si Si O O O O Si O O Si O O O O O Si O O Si O O Si Si O Si O Si O O O O Si O O Si O Si O O O Si Si O Si Si Si O Si O O O Si O O O O O O O O Si O O O O O Si O O O Hf Hf Hf Hf Hf Hf O Hf O Hf O O O O O Hf Hf O O O O Hf O O O Hf O O O O O Hf O O O O Hf Hf Hf Hf O O O O O O O O Hf O Hf O O O Hf O O O O Hf O O O O Hf O Hf O O Hf O Al Ba O O Al O O Al Ba O O O O O Al Al Al O O", "tags": "1111011000111011111000110010011000100100011110010011110001100100001101111212212111112121222112222111121212112122121122111121122111221122222212221111111111111111111", "positions_angstrom": [[8.352, 8.994, 11.811], [9.368, 10.178, 12.201], [5.571, 8.902, 11.128], [2.224, 7.177, 9.576], [8.864, 7.868, 6.474], [0.994, 0.453, 10.972], [1.287, 5.883, 9.918], [5.533, 2.681, 6.811], [7.373, 4.471, 6.171], [2.384, 2.802, 9.027], [4.033, 0.805, 14.522], [9.522, 4.393, 10.502], [4.91, 5.023, 11.946], [10.433, 10.126, 8.702], [4.39, 9.957, 10.558], [9.062, 1.215, 10.001], [8.735, 8.254, 10.403], [3.193, 1.631, 9.793], [7.649, 7.519, 9.456], [9.747, 3.645, 5.522], [7.304, 3.575, 8.615], [9.928, 2.061, 5.902], [4.983, 8.228, 12.447], [8.283, 7.865, 12.948], [4.35, 5.27, 8.931], [6.373, 3.944, 7.322], [2.263, 8.187, 10.802], [0.784, 9.171, 7.69], [3.167, 4.187, 8.812], [2.071, 5.681, 13.253], [1.007, 4.852, 12.274], [6.188, 0.344, 5.792], [8.029, 0.079, 7.638], [1.421, 7.861, 8.376], [0.708, 4.617, 10.69], [2.064, 2.247, 7.564], [4.922, 0.519, 8.145], [6.017, 2.38, 11.859], [10.311, 8.581, 6.553], [8.949, 4.845, 6.304], [3.718, 6.763, 9.011], [3.461, 5.623, 12.39], [6.255, 1.593, 15.44], [8.481, 4.609, 9.168], [4.594, 0.848, 9.69], [1.906, 10.106, 7.007], [2.13, 1.106, 6.43], [10.015, 0.949, 11.359], [5.07, 1.144, 6.645], [5.334, 5.141, 7.663], [5.654, 0.575, 14.361], [6.11, 9.559, 14.61], [5.69, 1.767, 10.386], [7.693, 5.917, 9.646], [7.746, 10.481, 6.032], [3.649, 1.097, 5.847], [9.071, 6.394, 5.799], [5.076, 4.988, 10.334], [6.134, 5.808, 12.568], [9.815, 1.931, 7.532], [0.899, 1.515, 5.432], [6.01, 1.166, 12.909], [9.45, 4.824, 7.861], [9.256, 0.728, 8.47], [8.181, 7.773, 7.959], [7.981, 8.925, 5.592], [4.869, 3.436, 12.41], [9.954, 2.27, 12.272], [8.751, 1.072, 5.315], [2.546, 0.111, 14.512], [6.131, 7.979, 9.869], [1.181, 3.228, 10.015], [1.88, 1.176, 20.094], [7.042, 9.118, 23.256], [3.704, 5.36, 19.302], [8.792, 6.534, 22.157], [5.289, 1.282, 22.154], [3.547, 2.117, 19.422], [5.29, 6.531, 22.158], [6.387, 4.279, 16.016], [6.952, 3.827, 19.649], [4.851, 3.736, 19.697], [0.14, 3.851, 19.622], [9.464, 3.356, 16.119], [1.789, 10.413, 23.625], [8.832, 6.914, 20.05], [0.045, 5.125, 21.678], [1.13, 7.408, 17.073], [0.041, 9.121, 23.257], [1.79, 6.532, 22.161], [0.037, 10.374, 21.673], [2.211, 6.738, 19.916], [2.327, 3.825, 19.368], [3.538, 10.37, 21.67], [0.041, 3.868, 23.259], [7.042, 2.395, 21.867], [1.788, 2.719, 23.682], [7.118, 7.503, 17.303], [5.918, 6.117, 16.527], [7.116, 2.407, 18.283], [6.63, 5.424, 18.572], [8.792, 7.97, 23.684], [10.491, 2.209, 18.468], [5.29, 10.411, 23.627], [7.066, 7.44, 19.274], [0.042, 7.651, 21.866], [8.88, 0.848, 16.267], [8.793, 3.722, 20.22], [8.788, 10.411, 23.631], [3.268, 8.664, 19.967], [8.792, 1.283, 22.156], [3.541, 9.118, 23.255], [0.025, 0.137, 19.334], [1.79, 7.972, 23.685], [5.359, 1.176, 20.076], [3.41, 1.468, 17.574], [7.042, 10.368, 21.671], [3.54, 7.644, 21.869], [0.035, 5.416, 18.582], [1.365, 9.034, 19.805], [0.988, 0.112, 17.512], [7.636, 2.668, 16.405], [0.04, 2.402, 21.864], [0.072, 1.754, 16.459], [2.636, 9.433, 15.667], [7.042, 7.645, 21.868], [8.788, 5.16, 23.628], [2.455, 7.107, 15.631], [8.673, 0.826, 20.05], [3.672, 9.265, 18.228], [5.291, 2.719, 23.681], [3.537, 5.118, 21.675], [0.258, 7.39, 18.906], [3.966, 5.709, 17.365], [7.038, 5.119, 21.673], [3.54, 2.396, 21.867], [5.288, 5.16, 23.631], [3.539, 3.867, 23.258], [8.792, 2.719, 23.684], [1.788, 1.284, 22.153], [5.004, 6.971, 20.009], [5.291, 7.97, 23.681], [7.041, 3.866, 23.256], [1.79, 5.162, 23.638], [8.909, 3.654, 12.246], [8.678, 8.835, 15.787], [2.334, 9.952, 13.106], [1.674, 7.184, 13.771], [2.699, 10.331, 17.248], [6.865, 6.879, 14.79], [6.594, 9.313, 19.21], [7.656, 6.222, 13.331], [3.938, 3.227, 15.557], [6.919, 9.707, 11.518], [7.371, 3.161, 11.698], [1.556, 1.283, 15.062], [4.459, 7.231, 15.305], [9.608, 9.002, 18.529], [5.553, 7.954, 14.094], [6.967, 0.335, 19.837], [2.103, 9.749, 11.454], [2.357, 5.115, 14.774], [8.796, 4.968, 13.313]]}, "structure_after_r2SCAN": {"cell_angstrom": [10.5, 10.5, 29.0], "elements": "Si O Si Si Si O O O O Si O O Si O O O O O Si O O Si O O Si Si O Si O Si O O O O Si O O Si O Si O O O Si Si O Si Si Si O Si O O O Si O O O O O O O O Si O O O O O Si O O O Hf Hf Hf Hf Hf Hf O Hf O Hf O O O O O Hf Hf O O O O Hf O O O Hf O O O O O Hf O O O O Hf Hf Hf Hf O O O O O O O O Hf O Hf O O O Hf O O O O Hf O O O O Hf O Hf O O Hf O Al Ba O O Al O O Al Ba O O O O O Al Al Al O O", "tags": "1111011000111011111000110010011000100100011110010011110001100100001101111212212111112121222112222111121212112122121122111121122111221122222212221111111111111111111", "positions_angstrom": [[8.392, 8.953, 11.802], [9.41, 10.136, 12.194], [5.596, 8.892, 11.107], [2.223, 7.172, 9.568], [8.864, 7.868, 6.474], [1.01, 0.451, 10.936], [1.285, 5.878, 9.907], [5.533, 2.681, 6.811], [7.373, 4.471, 6.171], [2.384, 2.802, 9.027], [4.068, 0.685, 14.482], [9.527, 4.374, 10.492], [4.926, 4.989, 11.926], [10.433, 10.126, 8.702], [4.415, 9.96, 10.554], [9.054, 1.197, 10.006], [8.767, 8.232, 10.388], [3.204, 1.639, 9.8], [7.667, 7.51, 9.449], [9.747, 3.645, 5.522], [7.304, 3.575, 8.615], [9.928, 2.061, 5.902], [4.999, 8.194, 12.406], [8.323, 7.807, 12.92], [4.35, 5.27, 8.931], [6.373, 3.944, 7.322], [2.276, 8.18, 10.789], [0.784, 9.171, 7.69], [3.167, 4.187, 8.812], [2.089, 5.625, 13.231], [1.015, 4.814, 12.255], [6.188, 0.344, 5.792], [8.029, 0.079, 7.638], [1.421, 7.861, 8.376], [0.71, 4.608, 10.672], [2.064, 2.247, 7.564], [4.922, 0.519, 8.145], [6.04, 2.347, 11.835], [10.311, 8.581, 6.553], [8.949, 4.845, 6.304], [3.718, 6.763, 9.011], [3.469, 5.574, 12.352], [6.268, 1.536, 15.371], [8.483, 4.601, 9.166], [4.601, 0.851, 9.684], [1.906, 10.106, 7.007], [2.13, 1.106, 6.43], [10.028, 0.916, 11.346], [5.07, 1.144, 6.645], [5.334, 5.141, 7.663], [5.687, 0.5, 14.306], [6.171, 9.495, 14.547], [5.715, 1.768, 10.353], [7.706, 5.911, 9.653], [7.746, 10.481, 6.032], [3.649, 1.097, 5.847], [9.071, 6.394, 5.799], [5.097, 4.968, 10.318], [6.148, 5.773, 12.557], [9.815, 1.931, 7.532], [0.899, 1.515, 5.432], [6.012, 1.106, 12.852], [9.45, 4.824, 7.861], [9.256, 0.728, 8.47], [8.181, 7.773, 7.959], [7.981, 8.925, 5.592], [4.894, 3.401, 12.393], [9.968, 2.228, 12.271], [8.751, 1.072, 5.315], [2.571, 0.022, 14.471], [6.152, 7.986, 9.84], [1.17, 3.219, 9.995], [1.838, 1.079, 20.012], [6.988, 9.001, 23.171], [3.635, 5.263, 19.197], [8.738, 6.417, 22.072], [5.235, 1.165, 22.069], [3.495, 2.032, 19.348], [5.235, 6.414, 22.073], [6.399, 4.233, 15.897], [6.902, 3.715, 19.553], [4.797, 3.655, 19.597], [0.069, 3.738, 19.547], [9.514, 3.312, 16.042], [1.734, 10.296, 23.54], [8.782, 6.81, 19.977], [-0.01, 5.008, 21.592], [1.148, 7.312, 17.056], [-0.013, 9.003, 23.171], [1.735, 6.415, 22.076], [-0.017, 10.257, 21.587], [2.149, 6.622, 19.843], [2.272, 3.727, 19.267], [3.484, 10.252, 21.585], [-0.013, 3.751, 23.173], [6.987, 2.278, 21.781], [1.734, 2.602, 23.597], [7.103, 7.431, 17.251], [5.916, 6.054, 16.442], [7.123, 2.388, 18.138], [6.591, 5.326, 18.488], [8.738, 7.852, 23.598], [10.432, 2.1, 18.399], [5.235, 10.293, 23.542], [7.011, 7.315, 19.209], [-0.013, 7.534, 21.781], [8.888, 0.811, 16.142], [8.735, 3.604, 20.179], [8.734, 10.294, 23.546], [3.219, 8.558, 19.892], [8.737, 1.166, 22.071], [3.487, 9.001, 23.17], [-0.023, 0.029, 19.246], [1.736, 7.855, 23.6], [5.335, 1.094, 19.986], [3.38, 1.367, 17.515], [6.988, 10.251, 21.586], [3.485, 7.527, 21.784], [-0.038, 5.299, 18.506], [1.322, 8.932, 19.748], [0.956, 0.02, 17.44], [7.666, 2.634, 16.277], [-0.014, 2.285, 21.778], [0.081, 1.694, 16.377], [2.624, 9.338, 15.615], [6.987, 7.528, 21.782], [8.733, 5.043, 23.543], [2.491, 7.0, 15.629], [8.606, 0.708, 19.959], [3.625, 9.162, 18.162], [5.236, 2.601, 23.596], [3.482, 5.0, 21.59], [0.216, 7.275, 18.841], [3.911, 5.66, 17.26], [6.984, 5.002, 21.588], [3.485, 2.278, 21.782], [5.234, 5.043, 23.545], [3.485, 3.75, 23.173], [8.738, 2.602, 23.599], [1.733, 1.167, 22.068], [4.94, 6.843, 19.931], [5.236, 7.852, 23.596], [6.986, 3.749, 23.171], [1.736, 5.044, 23.552], [8.942, 3.62, 12.227], [8.693, 8.77, 15.747], [2.33, 9.904, 13.058], [1.7, 7.116, 13.772], [2.663, 10.236, 17.187], [6.891, 6.835, 14.752], [6.491, 9.177, 19.172], [7.682, 6.173, 13.304], [3.955, 3.126, 15.47], [6.957, 9.667, 11.52], [7.401, 3.118, 11.709], [1.61, 1.214, 15.028], [4.482, 7.18, 15.237], [9.573, 8.893, 18.45], [5.578, 7.903, 14.042], [6.912, 0.191, 19.771], [2.122, 9.747, 11.408], [2.387, 5.024, 14.733], [8.819, 4.92, 13.303]]}, "run_times": ["melt and quench of 2 cells with the learned potential PET-MAD, 64 runs (163 atoms): 2,420 to 5,878 s each on 4 vCPUs (AMD EPYC, Intel Xeon).", "r²SCAN relaxation, 127 runs (163 atoms): 106 to 1,000 s each on 16 vCPUs (AMD EPYC, Intel Xeon).", "HSE06 single point, 4 runs (163 atoms): 404 to 1,352 s each on 16 vCPUs (AMD EPYC, Intel Xeon)."]}